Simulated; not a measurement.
{"property": "capture of carriers at a defect's level", "host": "Hf₀.₅Zr₀.₅O₂ in hafnia's polar orthorhombic form, with Hf and Zr in alternate (001) planes", "formula": "HfZrO4", "space_group": "Pc", "defect": "La on a site of Zr next to Si on a site of Hf", "symbol": "La_Zr–Si_Hf", "level": "(+1/0)", "series": ["Capture at the levels of La_Zr–Si_Hf in Hf₀.₅Zr₀.₅O₂ in hafnia's polar orthorhombic form, with Hf and Zr in alternate (001) planes", "Capture at the (+1/0) level of La_Zr in Hf₀.₅Zr₀.₅O₂ in hafnia's polar orthorhombic form, with Hf and Zr in alternate (001) planes, alone and with a neighbouring defect", "Capture at the (+1/0) level of Si_Hf in Hf₀.₅Zr₀.₅O₂ in hafnia's polar orthorhombic form, with Hf and Zr in alternate (001) planes, alone and with a neighbouring defect"], "method": "Every value is calculated by DFT, and not measured, in our plane-wave PAW DFT code. Each is under its method's name: the screened hybrid HSE06; DD-r²SCAN, which is r²SCAN with a share of 1/ε∞ = 0.205 of unscreened exact exchange; the middle-range hybrid HISS; or plain r²SCAN, whose gap is too narrow. The cell has 144 sites, on r²SCAN's lattice, with one mean-value k-point and smooth cutoffs centred on 510 eV (HSE06 and HISS) and 540 eV (DD-r²SCAN and r²SCAN). Each charge's start came from a search of many sites, shapes and spins in r²SCAN and HSE06, on an earlier build. HSE06 relaxed those starts. To find two states that a downhill path joins, one charge's structure is then given the other charge and relaxed. Each method relaxed both states at those spins, and followed each along the line through the minima, with closed shells kept unpolarised. Lower electronic states were searched for at both minima's structures, and not at the other points. The points take a looser SCF tolerance than the default, which moved a test's energy by under 0.2 meV. Where the carrier leaves its orbital on the defect, the difference of the two curves is extended as a straight line. Levels have Kumagai and Oba's correction (Phys. Rev. B 89, 195205), and count from that method's own band edges. The ions beyond the cell are added, as a second vibration that a point charge displaces, to the relaxation energies, Huang–Rhys factors, light, barriers and cross-sections. Cross-sections follow Alkauskas, Yan and Van de Walle (Phys. Rev. B 90, 075202), on each method's anharmonic curves. All take HSE06's electron–phonon coupling with the bands within 26 meV of the edge, uncorrected for the cell's charge, and a point charge's Sommerfeld factor at HSE06's harmonic mean mass. That analysis is by our own code. There is no spin–orbit coupling, dispersion term, vibrational entropy or narrowing of the gap by vibrations.", "lab_check": {"result": "This kind missed most of the marks that were set before it was compared with measurements. Only its levels passed. The figures are HSE06's, mostly for Si, Ge and GaN, and no gate oxide or silicon nitride was checked.", "levels": "Passed in HSE06 and DD-r²SCAN, and missed in the other two. 55 of 57 were found, and missed by 0.13 eV on average (10% of the gap), and by up to 0.67. DD-r²SCAN's missed by 0.13, HISS's by 0.18 and r²SCAN's by 0.28. Differences within a host missed by 0.14 eV, which is 90% of their mean size, though those over 0.2 eV had the right sign in 93% of pairs. The only three in oxides (Ga₂O₃ and ZnO) were all about 0.4 eV too shallow (34 to 71% of their depth). HSE06's gaps of GaN and AlN are 8% too narrow, and the other hybrids' 5 to 16% too wide. Oxides' gaps may be further off.", "relaxation_energies": "Missed. 20 were too large by 0.17 eV on average (53% of the measured mean), as an offset and not a factor, and the other hybrids' were larger still. In GaN about 0.07 eV of that comes from how the measured ones are defined. Changes within a host were good to 28%, and those over 0.1 eV had the right sign in 96% of pairs. Ten phonon energies were 37% too low, largely as they leave out the ions beyond the cell.", "light": "Missed. All 16 energies were too low, by 0.45 eV on average (17%; DD-r²SCAN's missed by 12% and HISS's by 11%) and by up to 1.3 in ZnO, though changes over 0.2 eV within a host all had the right sign. Ten widths in GaN were within 11% on average, but their order was unreliable.", "cross_sections": "Missed badly. 30 of 44 got a value. The 16 that release under three times their relaxation energy were off by a median factor of 10, and by up to 10⁵. The other 14 were off by a median factor of about 6,000, and by up to 10¹⁰ or more, nearly all too low, as were all 7 at attractive centres.", "barriers": "Missed. The cross-sections' own had a value for only 11, which missed by 0.02 eV on average, or as much as their size. Of the 16 classical barriers on the curves, 8 were under 0.1 eV, and the rest were 0.12 to 2.3 eV. So a high barrier or a small cross-section here doesn't show that the real capture is slow."}, "known_error": "A random sample, of 69 levels of 25 defects, was repeated in HSE06 in a cell about twice as large, at one k-point. In gaps over 2 eV the levels moved by 0.3% of the gap on average, the relaxation energies by 1.5% of their mean and the barriers by 5% of theirs. In narrower gaps those were 1.3%, 7% and 27%, the last mostly in a few cases. Cross-sections typically moved under twofold, but at worst by over 10⁵ (in Ge). By the later, fuller set of those repeats, about one in nine distances between the minima, and one in seven Huang–Rhys factors, moved by 10% or more. Searching 26 crossings in all coordinates changed their barriers by about 20% of their mean, and lowered 5 by over 0.1 eV. In a small cell, VASP's HSE06 repeated 172 sums of the two relaxation energies to 0.3% of their mean in the wider gaps, and to 0.5% in the narrower. In one more it ended in another electronic state, and was 55% higher. A barrier that rests on an extended curve is rough. Searching 61 defects again, with three times the random moves, found a lower state at 7 of their 183 stable charges (4%).", "definitions": "Q is the mass-weighted distance along the straight line from the higher charge's minimum (x = 0) to the lower's (x = 1). A charge's relaxation energy is its energy at the other's structure above its own minimum. Its phonon energy is from the cell's curvature along Q about that minimum, and its Huang–Rhys factor counts the phonons in its relaxation. A barrier on the curves is the least classical energy at which the two states meet, with the carrier at its band's edge. Tunnelling or a crossing off the line can make a real activation energy far lower, and a repulsive centre's field adds to it. Marcus's is (released − λ)²/4λ, for the mean relaxation energy λ, where the two are within twofold. A capture is inverted if it releases more than the final charge's relaxation energy. Light's energies are vertical ones, between the level and that band's edge. They're given where they lie in the gap and both charges keep the carrier on the defect, and don't show that it glows. A width is at half height, for a Gaussian. It takes one vibration along the line for all those in the cell, and so is narrower than they would give wherever soft and stiff ones both take part. A cross-section is for direct capture by many phonons alone, into one final structure, and is the coefficient over √(3kT/m), with the density-of-states mass. It leaves out capture through excited or hydrogen-like states, other vibrations, Auger capture and light, so a real one can be far larger. The carrier is taken to be in its band, though many oxides trap holes by themselves. A host's atom between the sites, with an empty site beside it, has sometimes just swung aside by about 1 Å, with its bonds whole. A small v is a vacancy.", "notes_with_values_in_HSE06_unless_they_name_another_method": ["In this host HSE06 traps a hole with no defect, about 0.35 eV from its band's edge. So a defect binds one only by as much as its level is deeper than that.", "Some of these results are doubtful; see the notes after them."], "band_gap_eV": {"HSE06": 5.62, "DD-r²SCAN": 6.33, "HISS": 6.49, "r²SCAN": 4.47}, "level_above_valence_band_eV": {"HSE06": 0.91, "DD-r²SCAN": 1.25, "HISS": 1.3, "r²SCAN": 0.33}, "distance_between_the_minima_u½Å": {"HSE06": 3.66, "DD-r²SCAN": 3.73, "HISS": 3.67, "r²SCAN": 3.6}, "longest_move_of_an_atom_Å": {"HSE06": 0.34, "DD-r²SCAN": 0.35, "HISS": 0.35, "r²SCAN": 0.34}, "part_of_each_relaxation_energy_from_ions_beyond_the_cell_eV": 0.29, "states": [{"charge": 1, "net_spin_μB": 2, "structure_in_HSE06": "One La lies on a 7-fold site of Zr, with 8 O at 2.32 to 2.71 Å. One Si lies 0.42 Å from a 7-fold site of Hf, with 5 O at 1.68 to 1.88 Å. Those two atoms are 3.75 Å apart.", "relaxation_is_a_rough_one_from_an_extended_curve_in": "HSE06, DD-r²SCAN, HISS and r²SCAN", "relaxation_energy_eV": {"HSE06": 1.24, "DD-r²SCAN": 1.3, "HISS": 1.46, "r²SCAN": 0.99}, "phonon_energy_meV": {"HSE06": 37, "DD-r²SCAN": 38, "HISS": 41, "r²SCAN": 32}, "Huang_Rhys_factor": {"HSE06": 29.0, "DD-r²SCAN": 30.0, "HISS": 32.0, "r²SCAN": 25.0}}, {"charge": 0, "net_spin_μB": 1, "structure_in_HSE06": "One La lies on a 7-fold site of Zr, with 8 O at 2.31 to 2.72 Å. One Si lies on a 7-fold site of Hf, with 4 O at 1.66 to 1.70 Å. Those two atoms are 3.55 Å apart.", "relaxation_energy_eV": {"HSE06": 1.7, "DD-r²SCAN": 1.79, "HISS": 2.04, "r²SCAN": 1.19}, "phonon_energy_meV": {"HSE06": 35, "DD-r²SCAN": 35, "HISS": 38, "r²SCAN": 31}, "Huang_Rhys_factor": {"HSE06": 44.0, "DD-r²SCAN": 46.0, "HISS": 50.0, "r²SCAN": 33.0}}], "electron_capture": {"reaction": "La_Zr–Si_Hf(+1) + e⁻ → La_Zr–Si_Hf(0)", "centre": "attractive", "energy_released_eV": {"HSE06": 4.71, "DD-r²SCAN": 5.08, "HISS": 5.19, "r²SCAN": 4.14}, "barrier_rests_on_an_extended_curve_in": "HSE06, DD-r²SCAN, HISS and r²SCAN", "barrier_on_the_curves_eV": {"HSE06": "over 2.5", "DD-r²SCAN": "over 2.5", "HISS": "over 2.5", "r²SCAN": "over 2.5"}, "Marcus's_barrier_eV": {"HSE06": 1.79, "DD-r²SCAN": 2.03, "HISS": 1.7, "r²SCAN": 2.12}, "emitted_light_eV": {"HSE06": 3.01, "DD-r²SCAN": 3.29, "HISS": 3.16, "r²SCAN": 2.95}, "its_width_at_0_K_eV": {"HISS": 0.6}, "doubts_on_the_cross_section": "The coupling along the line is very weak, as it is where symmetry forbids it, so other vibrations, or a band just past the edge, may carry the capture. The coupling was taken at a minimum beyond the stretch over which the curves follow one orbital, so it may be another orbital's. An attractive centre often captures much faster through its hydrogen-like states.", "direct_multiphonon_cross_section_at_300_K_cm²": {"HSE06": "under 1e-24", "DD-r²SCAN": "under 1e-24", "HISS": "under 1e-24", "r²SCAN": "under 1e-24"}, "in_HSE06": {"coupling_eV_per_u½Å": 0.0027, "coupling_taken_at": "La_Zr–Si_Hf(+1)", "Sommerfeld_factor_at_300_K": 9.2}}, "hole_capture": {"reaction": "La_Zr–Si_Hf(0) + h⁺ → La_Zr–Si_Hf(+1)", "centre": "neutral", "energy_released_eV": {"HSE06": 0.91, "DD-r²SCAN": 1.25, "HISS": 1.3, "r²SCAN": 0.33}, "barrier_rests_on_an_extended_curve_in": "HSE06, DD-r²SCAN, HISS and r²SCAN", "barrier_on_the_curves_eV": {"HSE06": 0.03, "DD-r²SCAN": 0.0, "HISS": 0.01}, "Marcus's_barrier_eV": {"HSE06": 0.05, "DD-r²SCAN": 0.01, "HISS": 0.03, "r²SCAN": 0.13}, "absorbed_light_that_frees_the_carrier_eV": {"HSE06": 2.61, "DD-r²SCAN": 3.04, "HISS": 3.34, "r²SCAN": 1.52}, "doubts_on_the_cross_section": "The coupling was taken at a minimum beyond the stretch over which the curves follow one orbital, so it may be another orbital's.", "direct_multiphonon_cross_section_at_300_K_cm²": {"HSE06": 3.7e-16, "DD-r²SCAN": 1.1e-15, "HISS": 8.2e-16, "r²SCAN": 5.9e-18}, "its_range_among_the_hybrids_in_decades": 0.5, "in_HSE06": {"coupling_eV_per_u½Å": 0.0048, "coupling_taken_at": "La_Zr–Si_Hf(+1)", "Sommerfeld_factor_at_300_K": 1.0, "coefficient_at_300_K_cm³_per_s": 2.7e-09, "cross_section_cm²": {"150 K": 4.6e-16, "450 K": 3.2e-16}, "its_activation_energy_near_300_K_eV": -0.01}}, "agreement_between_methods": {"the_level_lies": {"in the gap's lower half": "HSE06, DD-r²SCAN, HISS and r²SCAN"}, "the_lower_barrier_on_the_curves_is": {"the hole's": "HSE06, DD-r²SCAN, HISS and r²SCAN"}, "the_electron's_capture_is": {"inverted": "HSE06, DD-r²SCAN, HISS and r²SCAN"}, "the_hole's_capture_is": {"not inverted": "HSE06, DD-r²SCAN, HISS and r²SCAN"}, "range_of_λ_among_the_hybrids_as_percent_of_its_mean": 18}, "atoms_in_HSE06": {"orbital_that_takes_the_carrier": "By Löwdin's projections at x = 0.5 and one k-point, which can make like atoms differ, it has 41% on O13 (mostly p), 33% on O4 (mostly p) and 5% on O16 (mostly p), and 9% on the half of the atoms that is furthest from the defect.", "bonds_and_near_distances_that_change_most_Å_from_+1_to_0": ["O5–Si1 1.877 → 2.531", "O4–O13 2.11 → 2.48", "O4–La1 2.593 → 2.387", "Zr1–O5 2.275 → 2.114", "O2–Hf2 2.552 → 2.705", "O4–Si1 1.780 → 1.657", "Hf1–O5 2.137 → 2.018"], "columns": "atom | place at x = 0, in Å from the defect's middle | move to x = 1, in Å | moments at x = 0 and 1, in μB | Bader charges likewise", "nearest_atoms": ["La1 | 0.10 1.31 1.34 | -0.01 0.05 0.03 | 0.01 0.00 | 2.22 2.21", "Si1 | -0.10 -1.31 -1.34 | 0.21 0.18 0.18 | 0.01 0.00 | 3.29 3.28", "O1 | -0.49 0.24 -1.86 | -0.06 -0.04 -0.07 | 0.04 0.01 | -1.54 -1.57", "O2 | 1.06 -2.18 -2.27 | -0.06 0.12 0.01 | 0.01 0.02 | -1.53 -1.55", "O3 | -0.99 -2.17 -0.13 | 0.07 0.06 -0.09 | 0.00 0.00 | -1.52 -1.55", "O4 | 0.96 -0.71 -0.04 | 0.03 0.30 0.09 | 0.48 0.01 | -1.18 -1.54", "O5 | -1.38 -2.11 -2.45 | -0.18 -0.23 -0.17 | 0.00 0.00 | -1.46 -1.33", "O6 | 1.40 2.67 2.70 | -0.01 0.02 0.03 | 0.00 0.00 | -1.37 -1.37", "O7 | -1.93 0.42 0.54 | 0.00 0.01 -0.01 | 0.00 0.00 | -1.35 -1.35", "O8 | -0.74 0.45 3.37 | -0.01 0.01 0.02 | 0.00 0.00 | -1.36 -1.36", "O9 | 1.62 2.71 0.04 | 0.01 0.02 0.02 | 0.00 0.00 | -1.38 -1.38", "O10 | -1.18 2.95 0.02 | 0.00 0.01 -0.01 | 0.00 0.00 | -1.39 -1.39", "O11 | -1.35 2.91 2.67 | -0.02 0.02 0.03 | 0.00 0.00 | -1.37 -1.38", "O12 | 1.85 -0.02 2.93 | 0.00 0.00 -0.01 | 0.00 0.00 | -1.40 -1.41", "O13 | 1.63 -2.70 0.25 | 0.04 -0.09 -0.01 | 0.42 0.00 | -1.08 -1.33", "O14 | 2.44 0.04 -2.10 | 0.03 0.01 -0.01 | 0.61 0.57 | -0.92 -0.96", "Hf1 | -2.41 -3.51 -1.20 | -0.01 0.00 -0.02 | 0.00 0.00 | 2.79 2.78", "Zr1 | -0.07 -3.49 -3.70 | -0.04 0.03 0.03 | 0.00 0.00 | 2.74 2.75", "Hf2 | 2.94 -3.52 -1.19 | 0.01 -0.04 0.06 | 0.01 0.00 | 2.77 2.76", "O15 | 4.60 0.53 -1.96 | 0.01 -0.01 0.00 | 0.30 0.33 | -1.21 -1.18", "O16 | 3.45 -4.54 0.58 | 0.07 -0.08 0.00 | 0.03 0.00 | -1.35 -1.36"]}, "curves_in_HSE06": {"columns": "x | Q in u½Å | the cell's energy in eV above its own minimum, of La_Zr–Si_Hf(+1) | of La_Zr–Si_Hf(0). Brackets mark a point that the curve leaves out, as one charge's electrons are changing their state there or before it, and a dash one that wasn't obtained.", "points": ["-0.71 | -2.60 | 2.685 | –", "-0.58 | -2.12 | 1.466 | –", "-0.42 | -1.55 | 0.632 | –", "-0.32 | -1.17 | 0.313 | (1.900)", "0.00 | 0.00 | 0.000 | (1.414)", "0.25 | 0.92 | 0.098 | 0.865", "0.50 | 1.83 | 0.309 | 0.413", "0.75 | 2.75 | 0.571 | 0.112", "1.00 | 3.66 | (0.856) | 0.000", "1.29 | 4.71 | (1.145) | 0.168", "1.53 | 5.61 | – | 0.615", "1.79 | 6.56 | – | 1.409", "2.06 | 7.55 | – | 2.604"]}, "host_crystal": {"primitive_cell_Å": ["0.0000 5.0511 0.0000", "-0.0077 0.0000 5.0781", "5.2654 0.0000 -0.0080"], "supercell_matrix": [[-2, 1, -1], [1, -2, -1], [-1, -2, 1]], "nearest_image_Å": 12.5, "means_over_directions_in_r²SCAN": {"optical_permittivity": 4.88, "static_permittivity": 23.6, "mean_longitudinal_optical_phonon_meV": 83}, "masses_of_one_band_and_valley_in_HSE06": {"electron": {"density_of_states": 1.8, "harmonic_mean": 1.8}, "hole": {"density_of_states": 2.5, "harmonic_mean": 1.7}}}, "notes_on_the_results": {"notes_with_values_in_HSE06_unless_they_name_another_method": ["The search for starts, in HSE06 or r²SCAN, met a state well under its own lowest La_Zr–Si_Hf(+1), at this charge or another, in which the host had rearranged further or another defect had formed. That state wasn't taken as a start.", "The search for starts, in HSE06 or r²SCAN, met a state well under its own lowest La_Zr–Si_Hf(0), at this charge or another, in which the host had rearranged further or another defect had formed. That state wasn't taken as a start.", "In HSE06, DD-r²SCAN and r²SCAN the carrier changes its orbital on the defect between the minima. The curves keep to one orbital, so barriers beyond that change are less sure."]}, "run_times": ["HSE06 relaxation and search for lower electronic states in our DFT code, 3 runs (144 atoms): 39 to 52 s each on one H100.", "HSE06 in our DFT code: both charges' relaxations, the points of both curves, and the searches for lower electronic states (144 atoms): 262 s on one H100.", "HSE06 relaxation of the perfect supercell, and band edges in the primitive cell, in our DFT code (144 atoms): 24 s on one H200.", "HSE06 electron–phonon couplings with the band edges in our DFT code (144 atoms): 179 s on one H100.", "DD-r²SCAN in our DFT code: both charges' relaxations, the points of both curves, and the searches for lower electronic states (144 atoms): 378 s on one H100.", "DD-r²SCAN relaxation of the perfect supercell, and band edges in the primitive cell, in our DFT code (144 atoms): 24 s on one H200.", "HISS in our DFT code: both charges' relaxations, the points of both curves, and the searches for lower electronic states (144 atoms): 500 s on one H100.", "HISS relaxation of the perfect supercell, and band edges in the primitive cell, in our DFT code (144 atoms): 34 s on one H200.", "r²SCAN in our DFT code: both charges' relaxations, the points of both curves, and the searches for lower electronic states (144 atoms): 1,506 s on 32 vCPUs (AMD EPYC 9755).", "r²SCAN relaxation of the perfect supercell, and band edges in the primitive cell, in our DFT code (144 atoms): 17 s on 32 vCPUs (AMD EPYC)."]}